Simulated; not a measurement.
{"formula": "SrAu2In3", "space_group": "C2/m", "property": "relaxed structure and formation energy", "method": {"name": "r²SCAN", "program": "dft", "known_error": "On alloys and other crystals with few anions or none in our tests, it missed measured formation enthalpies by 0.05 eV per atom and volumes by 1.5% on average. Its competing phases and elements may have used any of our builds. Put on one zero, their energies agreed within 0.13 meV per atom in nine of ten, but about one magnetic run in fifty ended in another state."}, "notes": ["A learned potential took the relaxation's first steps, and DFT finished it. No distortion of lower symmetry was looked for, except any that an order of spins or orbitals brings, so the crystal may be unstable against one.", "The values with spin–orbit coupling rest on a further run, with no atom moved. All the others leave it out.", "The hull is built from a list of measured and predicted phases of these elements, in the same method. Most of those were relaxed by a learned potential and then loosely by DFT, which in a few left the potential's cell as it was.", "In our tests the cohesive energies of 22 transition metals missed by 0.4 eV per atom on average, and a compound carries its elements' errors in proportion.", "The states at the Fermi level are averaged over about 0.1 eV.", "A label such as Sr1 counts that element's sites, in the structure's order.", "The formation energy is relative to fcc Sr (ferromagnetic in r²SCAN, unlike the real metal; the moments lower that metal by about 8 meV per Sr atom), fcc Au and tetragonal In.", "Our list of phases has no other structure of this formula, so none was compared."], "values": {"formation_energy_eV_per_atom": -0.547, "energy_above_hull_meV_per_atom": 22, "cohesive_energy_eV_per_atom": 3.19, "band_gap_eV": 0.0, "states_at_fermi_level_per_eV_per_atom": 0.36, "unenhanced_sommerfeld_coefficient_mJ_per_K2_per_mol_of_atoms": 0.84, "density_g_per_cm3": 9.26, "volume_Å3_per_atom": 24.7, "magnetic_order": "none", "formation_energy_with_spin_orbit_eV_per_atom": -0.556, "band_gap_with_spin_orbit_eV": 0.0, "states_at_fermi_level_with_spin_orbit_per_eV_per_atom": 0.36, "dimensions_of_bonding": 3, "is_polar": false, "nearest_neighbours_Å": {"Au–In": 2.71, "Sr–Au": 3.37}, "neighbours": {"Sr1": "6 Au (4 at 3.37 and 2 at 3.57 Å) and 6 In (4 at 3.54 and 2 at 3.78 Å)", "Sr2": "6 Au (2 at 3.44, 2 at 3.53 and 2 at 3.59 Å) and 10 In at 3.49 to 4.03 Å", "Au1": "6 In at 2.78 to 2.89 Å and 3 Sr (1 at 3.57 and 2 at 3.59 Å)", "Au2": "7 In at 2.71 to 3.01 Å and 2 Sr at 3.44 Å", "Au3": "5 In (4 at 2.76 to 2.86 and 1 at 3.22 Å) and 4 Sr (2 at 3.37 and 2 at 3.53 Å)", "In1": "4 Au (2 at 2.77 and 2 at 3.22 Å), 4 In at 3.03 Å and 4 Sr at 3.86 Å", "In2": "4 Au (2 at 2.86 and 2 at 3.01 Å), 5 In (2 at 3.03, 1 at 3.08 and 2 at 3.36 Å) and 3 Sr (1 at 3.49, 1 at 3.78 and 1 at 4.02 Å)", "In3": "4 Au (1 at 2.71, 1 at 2.82 and 2 at 2.85 Å), 5 In (1 at 3.08, 2 at 3.17 and 2 at 3.46 Å) and 2 Sr at 3.60 Å", "In4": "4 Au (1 at 2.76, 1 at 2.78 and 2 at 2.85 Å), 1 In at 3.05 Å and 2 Sr at 3.63 Å [2 more In at 3.54 Å]", "In5": "4 Au (1 at 2.85, 2 at 2.89 and 1 at 2.91 Å), 5 In (1 at 3.05, 2 at 3.17 and 2 at 3.36 Å) and 3 Sr (2 at 3.54 and 1 at 3.90 Å)"}, "shortest_distances_of_other_pairs_Å": {"Au–Au": 3.76}, "lowest_mixture_of_other_formulas": [{"formula": "Sr4Au9In13", "space_group": "P-6m2", "share_of_atoms": 0.788, "formation_energy_eV_per_atom": -0.555, "structure_is_from": "the Materials Project"}, {"formula": "Sr2Au3In4", "space_group": "P-62m", "share_of_atoms": 0.136, "formation_energy_eV_per_atom": -0.649, "structure_is_from": "the Materials Project"}, {"formula": "SrAuIn3", "space_group": "I4mm", "share_of_atoms": 0.076, "formation_energy_eV_per_atom": -0.565, "structure_is_from": "the Materials Project"}], "energy_above_that_mixture_meV_per_atom": 22}, "structure": {"cell": {"a": 18.328, "b": 4.466, "c": 11.268, "beta": 105.45}, "sites": [["Sr", "2a", 0, 0, 0], ["Sr", "4i", 0.1559, 0, 0.7039], ["Au", "4i", 0.2006, 0, 0.1269], ["Au", "4i", 0.3556, 0, 0.5323], ["Au", "4i", 0.468, 0, 0.2044], ["In", "2d", 0, 0.5, 0.5], ["In", "4i", 0.0404, 0, 0.3468], ["In", "4i", 0.2129, 0, 0.3821], ["In", "4i", 0.3276, 0, 0.0359], ["In", "4i", 0.3769, 0, 0.7981]], "relaxed_in": "r²SCAN", "before_relaxation": {"source": "a calculated one from the Alexandria database", "space_group": "C2/m", "cell": {"a": 18.467, "b": 4.545, "c": 11.333, "beta": 105.05}, "sites": [["Sr", "2a", 0, 0, 0], ["Sr", "4i", 0.1573, 0, 0.7035], ["Au", "4i", 0.1994, 0, 0.1286], ["Au", "4i", 0.3555, 0, 0.5296], ["Au", "4i", 0.4648, 0, 0.2033], ["In", "2d", 0, 0.5, 0.5], ["In", "4i", 0.0386, 0, 0.3453], ["In", "4i", 0.2113, 0, 0.3836], ["In", "4i", 0.3257, 0, 0.0342], ["In", "4i", 0.3789, 0, 0.798]]}}, "notes_on_the_results": {"notes": ["The relaxed crystal is itself among the listed phases, one from Alexandria.", "No lower state came from starting with parallel spins."]}, "run_times": {"relaxation_and_ground_state": ["The learned potential PET-MAD, first guess at the structure, which DFT may not use (18 atoms): 12 s on 4 vCPUs (AMD EPYC).", "r²SCAN single point (18 atoms, 25 k-points, spin-polarised): 35 s on 4 vCPUs (AMD EPYC).", "r²SCAN single point, 4 runs (18 atoms): from 10 s (96 k-points, light settings) to 28 s (240 k-points) on 16 vCPUs, summing to 67 s.", "r²SCAN relaxation, 2 runs (18 atoms): 52 s (96 k-points, 7 steps) and 73 s (240 k-points, 4 steps) on 16 vCPUs (AMD EPYC).", "r²SCAN single point with band energies (18 atoms, 120 k-points, bands at 138 k-points): 43 s on 16 vCPUs (AMD EPYC).", "r²SCAN single point with density of states (18 atoms, 60 k-points, 480-point k-mesh for the density of states): 33 s on 16 vCPUs (AMD EPYC).", "r²SCAN+SOC single point with density of states (18 atoms, 60 k-points, 480-point k-mesh for the density of states): 94 s on 16 vCPUs (AMD EPYC).", "Together these used 1.7 vCPU-hours."]}}